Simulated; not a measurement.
{"material": "amorphous Al₀.₇Y₀.₃O₁.₀₉N₀.₂₇ on GaN", "family": "amorphous insulators on GaN and silicon carbide", "design": {"channel": "GaN", "host": "Al", "guest": "Y", "share": 0.3, "nitrogen": 0.2}, "what": "one periodic stack of amorphous Al₀.₇Y₀.₃O₁.₀₉N₀.₂₇ and GaN(0001), with two interfaces", "formula": "Al37Ga120Y16H18N137O63", "method": "Quenched from the melt with the learned potential PET-MAD, and partly relaxed in r²SCAN with the channel's inner planes held. The barriers use this stack's line-up, HSE06 edges for the channel, and dielectric-dependent PBE0 edges for the vibrating glass. The channel is two mirrored halves, whose backs are capped with hydrogen and face each other across a gap.", "check_against_measurements": {"summary": "Barriers for holes were compared with 18 photoemission values from three groups, mostly of simple oxides on GaN. A change of insulator within one group's values was 0.63 eV off, against 1.03 eV for predicting no change, but among the metal oxides alone it was hardly better than predicting no change. Barriers for electrons failed the same check (1.6 eV off, no better than no change), and oxynitrides, the interface's own dipole and the other properties are unchecked.", "properties": {"barrier for holes": {"bar": "missed, with an error in a change of 0.63 eV, where 0.5 was allowed and predicting no change gives 1.03", "least_change_taken_as_resolved": "0.65 eV"}}, "failed": {"barrier for electrons": "an error in a change of 1.63 eV, against a bar of 0.50 and 1.60 for predicting no change"}}, "known_limit": "Against 12 measured cases on GaN and SiC, ten of this method's conduction edges were within about 0.8 eV, as often high as low. MgO's was about 3 eV too low, and that of an oxide of Al and Ti 1.5 eV too high. So a change in the barrier for electrons between insulators was no better than predicting none.", "caveats": ["By our own rule, a cell is partly crystallised if its cations' strongest Bragg peak is over half a perfect crystal's. Glassy ones have 0.15 to 0.4 of it, and some lie between.", "The hybrid's gaps of these glasses can miss those of real films by about 2 eV either way. Silica's is 9.9 eV against a measured 8.9 (Afanas'ev and Stesmans, 2000), and MgO's barriers on GaN are 2.3 eV for holes and 0.1 for electrons, against a measured 1.2 and 2.8 (Supardan and colleagues, 2019)."], "against_photoemission": "This very pair wasn't compared. In the check's Al₂O₃ on GaN, the insulator's conduction edge over the channel's valence edge is 0.13 eV above the median of 3 series of measurements (whose values span 0.8 eV), and the barrier for holes is within 0.1 eV of the median of 2 series of measurements (whose values span 0.8 eV). Nitrogen moves the valence edge, and this design may miss by another amount.", "quench_ps": 13.8, "partly_crystallised": false, "strongest_bragg_peak_of_the_cations": 0.241, "barriers_ev": {"electrons": 1.499, "holes": 0.609}, "r2scan_gap_at_one_k_point_ev": 1.659, "largest_force_left_ev_angstrom": 0.077, "structure_from_learned_potential": {"lattice_angstrom": [[9.567, 5.524, 0.0], [-9.567, 5.524, 0.0], [0.0, 0.0, 47.071]], "sites_fractional": [["Ga", 0.0069, 0.5067, 0.5928], ["Ga", 0.1744, 0.8352, 0.5955], ["Ga", 0.9986, 0.0045, 0.5947], ["Ga", 0.1736, 0.3415, 0.5985], ["Ga", 0.3507, 0.6736, 0.5975], ["Ga", 0.3346, 0.1671, 0.5944], ["Ga", 0.5091, 0.5052, 0.598], ["Ga", 0.6417, 0.8179, 0.5989], ["Ga", 0.5087, 0.0073, 0.5965], ["Ga", 0.671, 0.335, 0.5953], ["Ga", 0.8407, 0.6757, 0.5938], ["Ga", 0.8392, 0.1733, 0.5975], ["N", 0.1794, 0.6716, 0.5824], ["N", 0.3383, 0.0027, 0.5818], ["N", 0.1675, 0.1715, 0.5829], ["N", 0.3404, 0.5004, 0.5829], ["N", 0.5015, 0.8437, 0.5802], ["N", 0.5034, 0.3358, 0.583], ["N", 0.6707, 0.6705, 0.5829], ["N", 0.8235, 0.9947, 0.5848], ["N", 0.6741, 0.1728, 0.5821], ["N", 0.8361, 0.5057, 0.582], ["N", 0.0082, 0.84, 0.5824], ["N", 0.0062, 0.3365, 0.5821], ["Ga", 0.17, 0.668, 0.5409], ["Ga", 0.3347, 0.0001, 0.5408], ["Ga", 0.1669, 0.1683, 0.5411], ["Ga", 0.3338, 0.4997, 0.5416], ["Ga", 0.5002, 0.8346, 0.5402], ["Ga", 0.5005, 0.3343, 0.5411], ["Ga", 0.6661, 0.6675, 0.5411], ["Ga", 0.83, 0.9986, 0.5422], ["Ga", 0.6675, 0.1667, 0.5409], ["Ga", 0.8331, 0.5002, 0.5404], ["Ga", 0.0017, 0.8346, 0.5405], ["Ga", 0.0009, 0.3326, 0.541], ["N", 0.0, 0.5, 0.5273], ["N", 0.1667, 0.8333, 0.5273], ["N", 0.0, 0.0, 0.5273], ["N", 0.1667, 0.3333, 0.5273], ["N", 0.3333, 0.6667, 0.5273], ["N", 0.3333, 0.1667, 0.5273], ["N", 0.5, 0.5, 0.5273], ["N", 0.6667, 0.8333, 0.5273], ["N", 0.5, 0.0, 0.5273], ["N", 0.6667, 0.3333, 0.5273], ["N", 0.8333, 0.6667, 0.5273], ["N", 0.8333, 0.1667, 0.5273], ["Ga", 0.0, 0.5, 0.4857], ["Ga", 0.1667, 0.8333, 0.4857], ["Ga", 0.0, 0.0, 0.4857], ["Ga", 0.1667, 0.3333, 0.4857], ["Ga", 0.3333, 0.6667, 0.4857], ["Ga", 0.3333, 0.1667, 0.4857], ["Ga", 0.5, 0.5, 0.4857], ["Ga", 0.6667, 0.8333, 0.4857], ["Ga", 0.5, 0.0, 0.4857], ["Ga", 0.6667, 0.3333, 0.4857], ["Ga", 0.8333, 0.6667, 0.4857], ["Ga", 0.8333, 0.1667, 0.4857], ["N", 0.1667, 0.6667, 0.4721], ["N", 0.3333, 1.0, 0.4721], ["N", 0.1667, 0.1667, 0.4721], ["N", 0.3333, 0.5, 0.4721], ["N", 0.5, 0.8333, 0.4721], ["N", 0.5, 0.3333, 0.4721], ["N", 0.6667, 0.6667, 0.4721], ["N", 0.8333, 1.0, 0.4721], ["N", 0.6667, 0.1667, 0.4721], ["N", 0.8333, 0.5, 0.4721], ["N", 0.0, 0.8333, 0.4721], ["N", 1.0, 0.3333, 0.4721], ["Ga", 0.1667, 0.6667, 0.4305], ["Ga", 0.3333, 1.0, 0.4305], ["Ga", 0.1667, 0.1667, 0.4305], ["Ga", 0.3333, 0.5, 0.4305], ["Ga", 0.5, 0.8333, 0.4305], ["Ga", 0.5, 0.3333, 0.4305], ["Ga", 0.6667, 0.6667, 0.4305], ["Ga", 0.8333, 1.0, 0.4305], ["Ga", 0.6667, 0.1667, 0.4305], ["Ga", 0.8333, 0.5, 0.4305], ["Ga", 0.0, 0.8333, 0.4305], ["Ga", 1.0, 0.3333, 0.4305], ["N", 0.0, 0.5, 0.4169], ["N", 0.1667, 0.8333, 0.4169], ["N", 0.0, 0.0, 0.4169], ["N", 0.1667, 0.3333, 0.4169], ["N", 0.3333, 0.6667, 0.4169], ["N", 0.3333, 0.1667, 0.4169], ["N", 0.5, 0.5, 0.4169], ["N", 0.6667, 0.8333, 0.4169], ["N", 0.5, 0.0, 0.4169], ["N", 0.6667, 0.3333, 0.4169], ["N", 0.8333, 0.6667, 0.4169], ["N", 0.8333, 0.1667, 0.4169], ["Ga", 0.0, 0.5, 0.3754], ["Ga", 0.1667, 0.8333, 0.3754], ["Ga", 0.0, 0.0, 0.3754], ["Ga", 0.1667, 0.3333, 0.3754], ["Ga", 0.3333, 0.6667, 0.3754], ["Ga", 0.3333, 0.1667, 0.3754], ["Ga", 0.5, 0.5, 0.3754], ["Ga", 0.6667, 0.8333, 0.3754], ["Ga", 0.5, 0.0, 0.3754], ["Ga", 0.6667, 0.3333, 0.3754], ["Ga", 0.8333, 0.6667, 0.3754], ["Ga", 0.8333, 0.1667, 0.3754], ["N", 0.1667, 0.6667, 0.3618], ["N", 0.3333, 1.0, 0.3618], ["N", 0.1667, 0.1667, 0.3618], ["N", 0.3333, 0.5, 0.3618], ["N", 0.5, 0.8333, 0.3618], ["N", 0.5, 0.3333, 0.3618], ["N", 0.6667, 0.6667, 0.3618], ["N", 0.8333, 1.0, 0.3618], ["N", 0.6667, 0.1667, 0.3618], ["N", 0.8333, 0.5, 0.3618], ["N", 0.0, 0.8333, 0.3618], ["N", 1.0, 0.3333, 0.3618], ["H", 0.3333, 1.0, 0.3401], ["H", 0.1667, 0.1667, 0.3401], ["H", 0.3333, 0.5, 0.3401], ["H", 0.5, 0.8333, 0.3401], ["H", 0.6667, 0.6667, 0.3401], ["H", 0.6667, 0.1667, 0.3401], ["H", 0.8333, 0.5, 0.3401], ["H", 0.0, 0.8333, 0.3401], ["H", 1.0, 0.3333, 0.3401], ["Ga", 0.9987, 0.5017, 0.9998], ["Ga", 0.1715, 0.8414, 0.0022], ["Ga", 0.9954, 0.9984, 0.0036], ["Ga", 0.165, 0.3355, 0.9988], ["Ga", 0.3364, 0.6726, 0.0016], ["Ga", 0.3554, 0.178, 0.9993], ["Ga", 0.4935, 0.5033, 0.0012], ["Ga", 0.6785, 0.8407, 0.9957], ["Ga", 0.5075, 0.0004, 0.9993], ["Ga", 0.6426, 0.3193, 0.9997], ["Ga", 0.8207, 0.6529, 0.9986], ["Ga", 0.8357, 0.1734, 0.9995], ["N", 0.1654, 0.6695, 0.0141], ["N", 0.3407, 0.0043, 0.0143], ["N", 0.1721, 0.1666, 0.0098], ["N", 0.3263, 0.5011, 0.014], ["N", 0.5084, 0.8348, 0.013], ["N", 0.499, 0.3461, 0.0173], ["N", 0.6651, 0.6702, 0.0123], ["N", 0.8366, 0.0085, 0.0143], ["N", 0.6683, 0.1676, 0.0135], ["N", 0.8249, 0.4891, 0.0129], ["N", 0.9933, 0.8283, 0.0118], ["N", 0.0018, 0.3362, 0.0133], ["Ga", 0.1665, 0.6663, 0.0554], ["Ga", 0.3355, 0.0011, 0.0554], ["Ga", 0.1691, 0.168, 0.0546], ["Ga", 0.3327, 0.5001, 0.0554], ["Ga", 0.5022, 0.8341, 0.0546], ["Ga", 0.5007, 0.3351, 0.0568], ["Ga", 0.6664, 0.6676, 0.0543], ["Ga", 0.8319, 0.0006, 0.0555], ["Ga", 0.6668, 0.167, 0.055], ["Ga", 0.8318, 0.4979, 0.0545], ["Ga", 0.9985, 0.8312, 0.0552], ["Ga", 0.0001, 0.3337, 0.0549], ["N", 0.0, 0.5, 0.0688], ["N", 0.1667, 0.8333, 0.0688], ["N", 0.0, 0.0, 0.0688], ["N", 0.1667, 0.3333, 0.0688], ["N", 0.3333, 0.6667, 0.0688], ["N", 0.3333, 0.1667, 0.0688], ["N", 0.5, 0.5, 0.0688], ["N", 0.6667, 0.8333, 0.0688], ["N", 0.5, 0.0, 0.0688], ["N", 0.6667, 0.3333, 0.0688], ["N", 0.8333, 0.6667, 0.0688], ["N", 0.8333, 0.1667, 0.0688], ["Ga", 0.0, 0.5, 0.1104], ["Ga", 0.1667, 0.8333, 0.1104], ["Ga", 0.0, 0.0, 0.1104], ["Ga", 0.1667, 0.3333, 0.1104], ["Ga", 0.3333, 0.6667, 0.1104], ["Ga", 0.3333, 0.1667, 0.1104], ["Ga", 0.5, 0.5, 0.1104], ["Ga", 0.6667, 0.8333, 0.1104], ["Ga", 0.5, 0.0, 0.1104], ["Ga", 0.6667, 0.3333, 0.1104], ["Ga", 0.8333, 0.6667, 0.1104], ["Ga", 0.8333, 0.1667, 0.1104], ["N", 0.1667, 0.6667, 0.124], ["N", 0.3333, 1.0, 0.124], ["N", 0.1667, 0.1667, 0.124], ["N", 0.3333, 0.5, 0.124], ["N", 0.5, 0.8333, 0.124], ["N", 0.5, 0.3333, 0.124], ["N", 0.6667, 0.6667, 0.124], ["N", 0.8333, 1.0, 0.124], ["N", 0.6667, 0.1667, 0.124], ["N", 0.8333, 0.5, 0.124], ["N", 0.0, 0.8333, 0.124], ["N", 1.0, 0.3333, 0.124], ["Ga", 0.1667, 0.6667, 0.1655], ["Ga", 0.3333, 1.0, 0.1655], ["Ga", 0.1667, 0.1667, 0.1655], ["Ga", 0.3333, 0.5, 0.1655], ["Ga", 0.5, 0.8333, 0.1655], ["Ga", 0.5, 0.3333, 0.1655], ["Ga", 0.6667, 0.6667, 0.1655], ["Ga", 0.8333, 1.0, 0.1655], ["Ga", 0.6667, 0.1667, 0.1655], ["Ga", 0.8333, 0.5, 0.1655], ["Ga", 0.0, 0.8333, 0.1655], ["Ga", 1.0, 0.3333, 0.1655], ["N", 0.0, 0.5, 0.1791], ["N", 0.1667, 0.8333, 0.1791], ["N", 0.0, 0.0, 0.1791], ["N", 0.1667, 0.3333, 0.1791], ["N", 0.3333, 0.6667, 0.1791], ["N", 0.3333, 0.1667, 0.1791], ["N", 0.5, 0.5, 0.1791], ["N", 0.6667, 0.8333, 0.1791], ["N", 0.5, 0.0, 0.1791], ["N", 0.6667, 0.3333, 0.1791], ["N", 0.8333, 0.6667, 0.1791], ["N", 0.8333, 0.1667, 0.1791], ["Ga", 0.0, 0.5, 0.2207], ["Ga", 0.1667, 0.8333, 0.2207], ["Ga", 0.0, 0.0, 0.2207], ["Ga", 0.1667, 0.3333, 0.2207], ["Ga", 0.3333, 0.6667, 0.2207], ["Ga", 0.3333, 0.1667, 0.2207], ["Ga", 0.5, 0.5, 0.2207], ["Ga", 0.6667, 0.8333, 0.2207], ["Ga", 0.5, 0.0, 0.2207], ["Ga", 0.6667, 0.3333, 0.2207], ["Ga", 0.8333, 0.6667, 0.2207], ["Ga", 0.8333, 0.1667, 0.2207], ["N", 0.1667, 0.6667, 0.2343], ["N", 0.3333, 1.0, 0.2343], ["N", 0.1667, 0.1667, 0.2343], ["N", 0.3333, 0.5, 0.2343], ["N", 0.5, 0.8333, 0.2343], ["N", 0.5, 0.3333, 0.2343], ["N", 0.6667, 0.6667, 0.2343], ["N", 0.8333, 1.0, 0.2343], ["N", 0.6667, 0.1667, 0.2343], ["N", 0.8333, 0.5, 0.2343], ["N", 0.0, 0.8333, 0.2343], ["N", 1.0, 0.3333, 0.2343], ["H", 0.3333, 1.0, 0.256], ["H", 0.1667, 0.1667, 0.256], ["H", 0.3333, 0.5, 0.256], ["H", 0.5, 0.8333, 0.256], ["H", 0.6667, 0.6667, 0.256], ["H", 0.6667, 0.1667, 0.256], ["H", 0.8333, 0.5, 0.256], ["H", 0.0, 0.8333, 0.256], ["H", 1.0, 0.3333, 0.256], ["Y", 0.5701, 0.4009, 0.9359], ["O", 0.7752, 0.6065, 0.8437], ["O", 0.1606, 0.9544, 0.732], ["O", 0.3852, 0.2986, 0.6843], ["Al", 0.6255, 0.9545, 0.7692], ["O", 0.9921, 0.0071, 0.6345], ["Al", 0.4448, 0.1826, 0.6961], ["N", 0.1872, 0.4042, 0.7184], ["N", 0.0859, 0.3547, 0.7796], ["Y", 0.0369, 0.6635, 0.6654], ["Al", 0.4009, 0.7246, 0.9272], ["Y", 0.8296, 0.4404, 0.7173], ["Y", 0.0362, 0.7795, 0.7655], ["O", 0.5545, 0.4961, 0.6375], ["Y", 0.687, 0.929, 0.8722], ["N", 0.0182, 0.5171, 0.9586], ["O", 0.4762, 0.7382, 0.8641], ["O", 0.0698, 0.7285, 0.8664], ["Y", 0.3969, 0.0363, 0.9383], ["Al", 0.0899, 0.699, 0.8292], ["Y", 0.3944, 0.5185, 0.6611], ["O", 0.5733, 0.8311, 0.9171], ["N", 0.8531, 0.2063, 0.6379], ["O", 0.7037, 0.063, 0.6786], ["O", 0.2027, 0.8554, 0.9636], ["Al", 0.7289, 0.6921, 0.751], ["Y", 0.849, 0.6825, 0.8859], ["O", 0.0045, 0.7043, 0.9204], ["Al", 0.0178, 0.3739, 0.6479], ["N", 0.2392, 0.1476, 0.7829], ["Al", 0.0141, 0.239, 0.7165], ["O", 0.3522, 0.3315, 0.913], ["Al", 0.8483, 0.0662, 0.6607], ["O", 0.78, 0.088, 0.7866], ["O", 0.2375, 0.474, 0.8552], ["Al", 0.704, 0.2631, 0.8977], ["O", 0.8143, 0.8576, 0.8953], ["O", 0.9893, 0.1302, 0.6856], ["O", 0.4992, 0.3876, 0.8571], ["O", 0.8445, 0.1924, 0.9591], ["N", 0.4769, 0.7022, 0.6292], ["Al", 0.2367, 0.4756, 0.7558], ["O", 0.0117, 0.4452, 0.6817], ["O", 0.0031, 0.0747, 0.804], ["O", 0.3715, 0.4396, 0.7666], ["O", 0.4232, 0.1926, 0.7329], ["O", 0.3161, 0.1316, 0.6333], ["Al", 0.6759, 0.1837, 0.6531], ["O", 0.2807, 0.6902, 0.6831], ["Al", 0.6629, 0.4183, 0.8422], ["Al", 0.0896, 0.1845, 0.7739], ["Al", 0.3414, 0.9954, 0.6459], ["N", 0.5156, 0.0229, 0.6373], ["O", 0.273, 0.7684, 0.917], ["Al", 0.7107, 0.5043, 0.6489], ["O", 0.8899, 0.8122, 0.7373], ["O", 0.7018, 0.1021, 0.9071], ["Al", 0.8398, 0.7506, 0.8181], ["N", 0.67, 0.5056, 0.7411], ["Al", 0.8411, 0.0354, 0.8164], ["O", 0.9808, 0.3476, 0.9054], ["O", 0.5237, 0.209, 0.9064], ["Al", 0.1558, 0.8041, 0.8977], ["O", 0.1458, 0.341, 0.9578], ["Al", 0.1587, 0.5439, 0.705], ["Al", 0.1353, 0.0329, 0.8138], ["Y", 0.3793, 0.3555, 0.8094], ["O", 0.5432, 0.9899, 0.96], ["O", 0.24, 0.984, 0.9019], ["Al", 0.174, 0.6938, 0.9503], ["N", 0.6272, 0.7808, 0.7602], ["Al", 0.714, 0.4649, 0.7768], ["O", 0.4958, 0.6226, 0.7035], ["Al", 0.702, 0.7811, 0.926], ["Al", 0.993, 0.3443, 0.9422], ["Al", 0.8928, 0.5538, 0.9407], ["Y", 0.1775, 0.1704, 0.6599], ["Al", 0.7021, 0.0249, 0.9421], ["O", 0.017, 0.5186, 0.6314], ["N", 0.3182, 0.6719, 0.7495], ["O", 0.3427, 0.0085, 0.6838], ["O", 0.6222, 0.2234, 0.6918], ["Y", 0.4437, 0.5333, 0.8797], ["N", 0.0382, 0.835, 0.8144], ["O", 0.1082, 0.6479, 0.7831], ["N", 0.738, 0.8438, 0.8232], ["N", 0.7492, 0.8888, 0.9583], ["Y", 0.2903, 0.8409, 0.7191], ["O", 0.2397, 0.151, 0.8403], ["Al", 0.8897, 0.8468, 0.6535], ["O", 0.4963, 0.8579, 0.795], ["O", 0.4429, 0.5938, 0.8158], ["Y", 0.3416, 0.1844, 0.8801], ["O", 0.7496, 0.8778, 0.6578], ["O", 0.3358, 0.5547, 0.9165], ["O", 0.7353, 0.3334, 0.8626], ["O", 0.6862, 0.341, 0.6358], ["O", 0.5991, 0.3869, 0.8062], ["O", 0.7782, 0.5848, 0.9613], ["O", 0.1907, 0.838, 0.6355], ["O", 0.7968, 0.6569, 0.7849], ["Al", 0.0063, 0.464, 0.7907], ["Y", 0.9949, 0.3533, 0.8599], ["Al", 0.5768, 0.7487, 0.8004], ["O", 0.449, 0.4755, 0.9628], ["Al", 0.3415, 0.6414, 0.8387], ["N", 0.8363, 0.4012, 0.7722], ["O", 0.0023, 0.8829, 0.6827], ["O", 0.9982, 0.5052, 0.828], ["O", 0.6398, 0.6076, 0.9107], ["O", 0.0314, 0.1108, 0.7385], ["Al", 0.0112, 0.9559, 0.7177], ["Al", 0.4892, 0.73, 0.7314], ["Al", 0.6689, 0.1015, 0.7133], ["O", 0.0677, 0.6435, 0.7172], ["Y", 0.4469, 0.4151, 0.727], ["O", 0.8502, 0.124, 0.8482], ["O", 0.8485, 0.685, 0.6351], ["O", 0.8085, 0.5399, 0.6795], ["N", 0.4894, 0.2206, 0.9684], ["N", 0.1784, 0.3578, 0.64], ["Al", 0.8008, 0.2263, 0.7625], ["O", 0.5224, 0.8944, 0.7143], ["O", 0.2683, 0.7355, 0.8237], ["Y", 0.5264, 0.8522, 0.6655], ["O", 0.6183, 0.0897, 0.7508], ["Al", 0.3077, 0.7677, 0.7836], ["N", 0.8508, 0.2363, 0.7251], ["Al", 0.2976, 0.0721, 0.7563], ["Al", 0.3069, 0.4189, 0.9391], ["O", 0.772, 0.4247, 0.918], ["O", 0.3257, 0.6853, 0.9623], ["O", 0.2959, 0.9112, 0.7672]]}, "structure_after_r2scan": {"lattice_angstrom": [[9.567, 5.524, 0.0], [-9.567, 5.524, 0.0], [0.0, 0.0, 47.071]], "sites_fractional": [["Ga", 0.0042, 0.5025, 0.5934], ["Ga", 0.1707, 0.8314, 0.5955], ["Ga", 0.9965, 0.0009, 0.5946], ["Ga", 0.1702, 0.3376, 0.5986], ["Ga", 0.3474, 0.6696, 0.5977], ["Ga", 0.3309, 0.1636, 0.5948], ["Ga", 0.506, 0.5015, 0.5979], ["Ga", 0.6384, 0.8141, 0.5994], ["Ga", 0.5042, 0.0035, 0.5964], ["Ga", 0.6677, 0.3316, 0.5954], ["Ga", 0.8381, 0.6731, 0.5943], ["Ga", 0.8352, 0.1698, 0.5976], ["N", 0.1758, 0.6678, 0.5826], ["N", 0.3346, 0.9995, 0.5819], ["N", 0.1651, 0.1685, 0.5828], ["N", 0.3378, 0.4972, 0.5829], ["N", 0.4987, 0.8398, 0.5805], ["N", 0.5003, 0.3322, 0.5831], ["N", 0.6681, 0.6677, 0.5831], ["N", 0.8216, 0.9924, 0.5848], ["N", 0.6703, 0.1695, 0.5821], ["N", 0.8339, 0.503, 0.5824], ["N", 0.0051, 0.8362, 0.5823], ["N", 0.003, 0.3331, 0.5822], ["Ga", 0.1697, 0.6676, 0.5411], ["Ga", 0.3342, 0.9997, 0.5408], ["Ga", 0.1666, 0.1681, 0.5412], ["Ga", 0.3334, 0.4992, 0.5416], ["Ga", 0.5001, 0.8344, 0.5404], ["Ga", 0.5, 0.3337, 0.5413], ["Ga", 0.666, 0.6674, 0.5412], ["Ga", 0.8296, 0.9983, 0.5423], ["Ga", 0.6671, 0.1664, 0.541], ["Ga", 0.833, 0.5, 0.5407], ["Ga", 0.0014, 0.8342, 0.5406], ["Ga", 0.0008, 0.3323, 0.5411], ["N", 0.0, 0.5, 0.5273], ["N", 0.1667, 0.8333, 0.5273], ["N", 0.0, 0.0, 0.5273], ["N", 0.1667, 0.3333, 0.5273], ["N", 0.3333, 0.6667, 0.5273], ["N", 0.3333, 0.1667, 0.5273], ["N", 0.5, 0.5, 0.5273], ["N", 0.6667, 0.8333, 0.5273], ["N", 0.5, 0.0, 0.5273], ["N", 0.6667, 0.3333, 0.5273], ["N", 0.8333, 0.6667, 0.5273], ["N", 0.8333, 0.1667, 0.5273], ["Ga", 0.0, 0.5, 0.4857], ["Ga", 0.1667, 0.8333, 0.4857], ["Ga", 0.0, 0.0, 0.4857], ["Ga", 0.1667, 0.3333, 0.4857], ["Ga", 0.3333, 0.6667, 0.4857], ["Ga", 0.3333, 0.1667, 0.4857], ["Ga", 0.5, 0.5, 0.4857], ["Ga", 0.6667, 0.8333, 0.4857], ["Ga", 0.5, 0.0, 0.4857], ["Ga", 0.6667, 0.3333, 0.4857], ["Ga", 0.8333, 0.6667, 0.4857], ["Ga", 0.8333, 0.1667, 0.4857], ["N", 0.1667, 0.6667, 0.4721], ["N", 0.3333, 1.0, 0.4721], ["N", 0.1667, 0.1667, 0.4721], ["N", 0.3333, 0.5, 0.4721], ["N", 0.5, 0.8333, 0.4721], ["N", 0.5, 0.3333, 0.4721], ["N", 0.6667, 0.6667, 0.4721], ["N", 0.8333, 1.0, 0.4721], ["N", 0.6667, 0.1667, 0.4721], ["N", 0.8333, 0.5, 0.4721], ["N", 0.0, 0.8333, 0.4721], ["N", 1.0, 0.3333, 0.4721], ["Ga", 0.1667, 0.6667, 0.4305], ["Ga", 0.3333, 1.0, 0.4305], ["Ga", 0.1667, 0.1667, 0.4305], ["Ga", 0.3333, 0.5, 0.4305], ["Ga", 0.5, 0.8333, 0.4305], ["Ga", 0.5, 0.3333, 0.4305], ["Ga", 0.6667, 0.6667, 0.4305], ["Ga", 0.8333, 1.0, 0.4305], ["Ga", 0.6667, 0.1667, 0.4305], ["Ga", 0.8333, 0.5, 0.4305], ["Ga", 0.0, 0.8333, 0.4305], ["Ga", 1.0, 0.3333, 0.4305], ["N", 0.0, 0.5, 0.4169], ["N", 0.1667, 0.8333, 0.4169], ["N", 0.0, 0.0, 0.4169], ["N", 0.1667, 0.3333, 0.4169], ["N", 0.3333, 0.6667, 0.4169], ["N", 0.3333, 0.1667, 0.4169], ["N", 0.5, 0.5, 0.4169], ["N", 0.6667, 0.8333, 0.4169], ["N", 0.5, 0.0, 0.4169], ["N", 0.6667, 0.3333, 0.4169], ["N", 0.8333, 0.6667, 0.4169], ["N", 0.8333, 0.1667, 0.4169], ["Ga", 0.0, 0.5, 0.3754], ["Ga", 0.1667, 0.8333, 0.3754], ["Ga", 0.0, 0.0, 0.3754], ["Ga", 0.1667, 0.3333, 0.3754], ["Ga", 0.3333, 0.6667, 0.3754], ["Ga", 0.3333, 0.1667, 0.3754], ["Ga", 0.5, 0.5, 0.3754], ["Ga", 0.6667, 0.8333, 0.3754], ["Ga", 0.5, 0.0, 0.3754], ["Ga", 0.6667, 0.3333, 0.3754], ["Ga", 0.8333, 0.6667, 0.3754], ["Ga", 0.8333, 0.1667, 0.3754], ["N", 0.1667, 0.6667, 0.3618], ["N", 0.3333, 1.0, 0.3618], ["N", 0.1667, 0.1667, 0.3618], ["N", 0.3333, 0.5, 0.3618], ["N", 0.5, 0.8333, 0.3618], ["N", 0.5, 0.3333, 0.3618], ["N", 0.6667, 0.6667, 0.3618], ["N", 0.8333, 1.0, 0.3618], ["N", 0.6667, 0.1667, 0.3618], ["N", 0.8333, 0.5, 0.3618], ["N", 0.0, 0.8333, 0.3618], ["N", 1.0, 0.3333, 0.3618], ["H", 0.3333, 1.0, 0.3401], ["H", 0.1667, 0.1667, 0.3401], ["H", 0.3333, 0.5, 0.3401], ["H", 0.5, 0.8333, 0.3401], ["H", 0.6667, 0.6667, 0.3401], ["H", 0.6667, 0.1667, 0.3401], ["H", 0.8333, 0.5, 0.3401], ["H", 0.0, 0.8333, 0.3401], ["H", 1.0, 0.3333, 0.3401], ["Ga", 0.9974, 0.4985, 0.9999], ["Ga", 0.1698, 0.8385, 0.002], ["Ga", 0.9928, 0.995, 0.0029], ["Ga", 0.1634, 0.3326, 0.999], ["Ga", 0.3344, 0.6702, 0.0013], ["Ga", 0.3536, 0.1748, 0.9992], ["Ga", 0.4912, 0.4999, 0.001], ["Ga", 0.677, 0.8375, 0.9955], ["Ga", 0.5061, 0.9979, 0.9993], ["Ga", 0.6406, 0.3161, 0.9994], ["Ga", 0.8185, 0.6489, 0.9985], ["Ga", 0.834, 0.1703, 0.9996], ["N", 0.164, 0.667, 0.0142], ["N", 0.339, 0.0012, 0.0143], ["N", 0.17, 0.1637, 0.01], ["N", 0.3247, 0.499, 0.014], ["N", 0.5066, 0.832, 0.013], ["N", 0.4979, 0.3433, 0.0171], ["N", 0.6635, 0.667, 0.0123], ["N", 0.8346, 0.0055, 0.0142], ["N", 0.6671, 0.1654, 0.0136], ["N", 0.824, 0.4865, 0.013], ["N", 0.9915, 0.8255, 0.0118], ["N", 0.0004, 0.3332, 0.0134], ["Ga", 0.1663, 0.6661, 0.0553], ["Ga", 0.3353, 0.0007, 0.0553], ["Ga", 0.1687, 0.1674, 0.0544], ["Ga", 0.3325, 0.4999, 0.0553], ["Ga", 0.5019, 0.8337, 0.0545], ["Ga", 0.5006, 0.3351, 0.0567], ["Ga", 0.6661, 0.6673, 0.0542], ["Ga", 0.8318, 0.0005, 0.0554], ["Ga", 0.6667, 0.1669, 0.055], ["Ga", 0.8315, 0.4974, 0.0545], ["Ga", 0.9982, 0.831, 0.055], ["Ga", 0.9998, 0.3334, 0.0549], ["N", 0.0, 0.5, 0.0688], ["N", 0.1667, 0.8333, 0.0688], ["N", 0.0, 0.0, 0.0688], ["N", 0.1667, 0.3333, 0.0688], ["N", 0.3333, 0.6667, 0.0688], ["N", 0.3333, 0.1667, 0.0688], ["N", 0.5, 0.5, 0.0688], ["N", 0.6667, 0.8333, 0.0688], ["N", 0.5, 0.0, 0.0688], ["N", 0.6667, 0.3333, 0.0688], ["N", 0.8333, 0.6667, 0.0688], ["N", 0.8333, 0.1667, 0.0688], ["Ga", 0.0, 0.5, 0.1104], ["Ga", 0.1667, 0.8333, 0.1104], ["Ga", 0.0, 0.0, 0.1104], ["Ga", 0.1667, 0.3333, 0.1104], ["Ga", 0.3333, 0.6667, 0.1104], ["Ga", 0.3333, 0.1667, 0.1104], ["Ga", 0.5, 0.5, 0.1104], ["Ga", 0.6667, 0.8333, 0.1104], ["Ga", 0.5, 0.0, 0.1104], ["Ga", 0.6667, 0.3333, 0.1104], ["Ga", 0.8333, 0.6667, 0.1104], ["Ga", 0.8333, 0.1667, 0.1104], ["N", 0.1667, 0.6667, 0.124], ["N", 0.3333, 1.0, 0.124], ["N", 0.1667, 0.1667, 0.124], ["N", 0.3333, 0.5, 0.124], ["N", 0.5, 0.8333, 0.124], ["N", 0.5, 0.3333, 0.124], ["N", 0.6667, 0.6667, 0.124], ["N", 0.8333, 1.0, 0.124], ["N", 0.6667, 0.1667, 0.124], ["N", 0.8333, 0.5, 0.124], ["N", 0.0, 0.8333, 0.124], ["N", 1.0, 0.3333, 0.124], ["Ga", 0.1667, 0.6667, 0.1655], ["Ga", 0.3333, 1.0, 0.1655], ["Ga", 0.1667, 0.1667, 0.1655], ["Ga", 0.3333, 0.5, 0.1655], ["Ga", 0.5, 0.8333, 0.1655], ["Ga", 0.5, 0.3333, 0.1655], ["Ga", 0.6667, 0.6667, 0.1655], ["Ga", 0.8333, 1.0, 0.1655], ["Ga", 0.6667, 0.1667, 0.1655], ["Ga", 0.8333, 0.5, 0.1655], ["Ga", 0.0, 0.8333, 0.1655], ["Ga", 1.0, 0.3333, 0.1655], ["N", 0.0, 0.5, 0.1791], ["N", 0.1667, 0.8333, 0.1791], ["N", 0.0, 0.0, 0.1791], ["N", 0.1667, 0.3333, 0.1791], ["N", 0.3333, 0.6667, 0.1791], ["N", 0.3333, 0.1667, 0.1791], ["N", 0.5, 0.5, 0.1791], ["N", 0.6667, 0.8333, 0.1791], ["N", 0.5, 0.0, 0.1791], ["N", 0.6667, 0.3333, 0.1791], ["N", 0.8333, 0.6667, 0.1791], ["N", 0.8333, 0.1667, 0.1791], ["Ga", 0.0, 0.5, 0.2207], ["Ga", 0.1667, 0.8333, 0.2207], ["Ga", 0.0, 0.0, 0.2207], ["Ga", 0.1667, 0.3333, 0.2207], ["Ga", 0.3333, 0.6667, 0.2207], ["Ga", 0.3333, 0.1667, 0.2207], ["Ga", 0.5, 0.5, 0.2207], ["Ga", 0.6667, 0.8333, 0.2207], ["Ga", 0.5, 0.0, 0.2207], ["Ga", 0.6667, 0.3333, 0.2207], ["Ga", 0.8333, 0.6667, 0.2207], ["Ga", 0.8333, 0.1667, 0.2207], ["N", 0.1667, 0.6667, 0.2343], ["N", 0.3333, 1.0, 0.2343], ["N", 0.1667, 0.1667, 0.2343], ["N", 0.3333, 0.5, 0.2343], ["N", 0.5, 0.8333, 0.2343], ["N", 0.5, 0.3333, 0.2343], ["N", 0.6667, 0.6667, 0.2343], ["N", 0.8333, 1.0, 0.2343], ["N", 0.6667, 0.1667, 0.2343], ["N", 0.8333, 0.5, 0.2343], ["N", 0.0, 0.8333, 0.2343], ["N", 1.0, 0.3333, 0.2343], ["H", 0.3333, 1.0, 0.256], ["H", 0.1667, 0.1667, 0.256], ["H", 0.3333, 0.5, 0.256], ["H", 0.5, 0.8333, 0.256], ["H", 0.6667, 0.6667, 0.256], ["H", 0.6667, 0.1667, 0.256], ["H", 0.8333, 0.5, 0.256], ["H", 0.0, 0.8333, 0.256], ["H", 1.0, 0.3333, 0.256], ["Y", 0.5633, 0.3925, 0.9356], ["O", 0.7621, 0.5941, 0.8445], ["O", 0.1486, 0.9421, 0.7334], ["O", 0.3754, 0.2907, 0.6848], ["Al", 0.6114, 0.943, 0.7692], ["O", 0.991, 0.9983, 0.6339], ["Al", 0.4331, 0.1737, 0.6967], ["N", 0.1766, 0.3952, 0.7198], ["N", 0.0772, 0.3439, 0.781], ["Y", 0.0344, 0.6534, 0.6656], ["Al", 0.3958, 0.7166, 0.9271], ["Y", 0.8214, 0.4336, 0.718], ["Y", 0.0235, 0.7638, 0.7664], ["O", 0.5519, 0.4922, 0.6374], ["Y", 0.6801, 0.9186, 0.8722], ["N", 0.0141, 0.5091, 0.9588], ["O", 0.4675, 0.7285, 0.865], ["O", 0.0595, 0.7154, 0.8672], ["Y", 0.3931, 0.0291, 0.9383], ["Al", 0.0788, 0.6863, 0.8298], ["Y", 0.3891, 0.5085, 0.6612], ["O", 0.5691, 0.8241, 0.9177], ["N", 0.8427, 0.2, 0.6379], ["O", 0.6897, 0.0545, 0.679], ["O", 0.1987, 0.8495, 0.9635], ["Al", 0.7166, 0.6806, 0.7519], ["Y", 0.8413, 0.6681, 0.8865], ["O", 0.0017, 0.6954, 0.9213], ["Al", 0.0117, 0.3633, 0.649], ["N", 0.2261, 0.1365, 0.7836], ["Al", 0.0023, 0.2328, 0.7171], ["O", 0.3453, 0.3221, 0.9136], ["Al", 0.835, 0.0619, 0.6614], ["O", 0.7646, 0.0762, 0.7869], ["O", 0.2306, 0.4637, 0.856], ["Al", 0.6939, 0.2537, 0.8974], ["O", 0.809, 0.8466, 0.8953], ["O", 0.9799, 0.1399, 0.6843], ["O", 0.4858, 0.3748, 0.8575], ["O", 0.8408, 0.1866, 0.9593], ["N", 0.4704, 0.696, 0.6296], ["Al", 0.2258, 0.4647, 0.757], ["O", 0.0068, 0.4384, 0.6826], ["O", 0.9884, 0.0597, 0.8036], ["O", 0.3613, 0.4298, 0.7676], ["O", 0.4074, 0.1792, 0.7333], ["O", 0.3079, 0.1265, 0.6335], ["Al", 0.6655, 0.1777, 0.6533], ["O", 0.267, 0.6848, 0.6839], ["Al", 0.6489, 0.406, 0.8423], ["Al", 0.0777, 0.1736, 0.7744], ["Al", 0.3327, 0.9901, 0.6462], ["N", 0.5069, 0.0174, 0.6371], ["O", 0.2683, 0.7601, 0.9166], ["Al", 0.7075, 0.5002, 0.6492], ["O", 0.8784, 0.7997, 0.7385], ["O", 0.6957, 0.0956, 0.9074], ["Al", 0.8275, 0.7392, 0.8191], ["N", 0.6594, 0.495, 0.7416], ["Al", 0.8281, 0.0236, 0.8163], ["O", 0.9791, 0.3394, 0.9058], ["O", 0.5159, 0.2007, 0.9067], ["Al", 0.1494, 0.7948, 0.8978], ["O", 0.1418, 0.3333, 0.9582], ["Al", 0.1509, 0.5371, 0.7068], ["Al", 0.1211, 0.0205, 0.8144], ["Y", 0.3636, 0.3444, 0.8104], ["O", 0.5415, 0.9859, 0.9603], ["O", 0.2354, 0.9743, 0.902], ["Al", 0.1677, 0.6876, 0.9498], ["N", 0.6148, 0.7701, 0.7604], ["Al", 0.701, 0.4537, 0.7775], ["O", 0.4827, 0.6114, 0.7038], ["Al", 0.698, 0.7738, 0.9261], ["Al", 0.9898, 0.3368, 0.9424], ["Al", 0.8867, 0.5434, 0.9409], ["Y", 0.1653, 0.1588, 0.6611], ["Al", 0.6986, 0.0191, 0.9421], ["O", 0.0145, 0.5097, 0.632], ["N", 0.3054, 0.6605, 0.7497], ["O", 0.3313, 0.0004, 0.684], ["O", 0.6104, 0.216, 0.692], ["Y", 0.4371, 0.5239, 0.88], ["N", 0.0255, 0.8219, 0.8154], ["O", 0.0976, 0.6351, 0.7847], ["N", 0.7257, 0.8325, 0.8236], ["N", 0.7489, 0.8844, 0.9582], ["Y", 0.2796, 0.8331, 0.7202], ["O", 0.2229, 0.1398, 0.8412], ["Al", 0.8845, 0.8439, 0.654], ["O", 0.4837, 0.8459, 0.7951], ["O", 0.431, 0.5845, 0.8164], ["Y", 0.3295, 0.1734, 0.8803], ["O", 0.744, 0.8756, 0.6571], ["O", 0.3301, 0.5464, 0.9169], ["O", 0.7196, 0.3197, 0.8624], ["O", 0.6804, 0.3363, 0.6357], ["O", 0.5846, 0.375, 0.8066], ["O", 0.773, 0.5749, 0.9616], ["O", 0.1836, 0.8316, 0.6355], ["O", 0.7828, 0.6452, 0.7859], ["Al", 0.9945, 0.4506, 0.7919], ["Y", 0.9902, 0.3409, 0.8603], ["Al", 0.5653, 0.7379, 0.8008], ["O", 0.4441, 0.4676, 0.963], ["Al", 0.3324, 0.632, 0.8398], ["N", 0.8252, 0.3914, 0.7732], ["O", 0.9941, 0.8899, 0.6839], ["O", 0.9884, 0.4921, 0.8292], ["O", 0.6321, 0.599, 0.9112], ["O", 0.0193, 0.1011, 0.7383], ["Al", 0.0003, 0.9448, 0.7199], ["Al", 0.4767, 0.7184, 0.7318], ["Al", 0.6569, 0.0939, 0.7138], ["O", 0.0565, 0.6345, 0.7186], ["Y", 0.4354, 0.404, 0.728], ["O", 0.8403, 0.1123, 0.8484], ["O", 0.8453, 0.6818, 0.6356], ["O", 0.805, 0.5342, 0.6797], ["N", 0.4866, 0.2146, 0.9685], ["N", 0.1727, 0.3494, 0.64], ["Al", 0.7837, 0.2147, 0.7632], ["O", 0.5112, 0.8837, 0.715], ["O", 0.2585, 0.7254, 0.8248], ["Y", 0.5123, 0.8438, 0.666], ["O", 0.6027, 0.0791, 0.7511], ["Al", 0.2958, 0.7547, 0.7845], ["N", 0.8375, 0.2264, 0.726], ["Al", 0.2852, 0.0601, 0.7576], ["Al", 0.3019, 0.4111, 0.9394], ["O", 0.7668, 0.4199, 0.9171], ["O", 0.3208, 0.6808, 0.9622], ["O", 0.2826, 0.8983, 0.7685]]}, "definitions": "The barrier for holes is the channel's valence edge less the insulator's, and that for electrons is the insulator's conduction edge less the channel's. By our own rule, the glass's valence edge passes over one filled level for every 20 anions, which in oxides usually puts it 0.2 to 0.7 eV under the highest, and with nitrogen can put it further. Its conduction edge passes over up to as many empty levels that are spread over fewer than ten atoms.", "run_times": ["r²SCAN and HSE06 on the channel's crystal (4 atoms): 11 s on 16 vCPUs (Intel Xeon).", "melt, quench and vibrations of the glass with PET-MAD, 6 runs (118 atoms): 1,115 to 1,264 s each on 4 vCPUs (Intel Xeon).", "r²SCAN relaxation of the glass in the DFT code, 6 runs (118 atoms): 129 to 328 s each on 16 vCPUs (AMD EPYC, Intel Xeon).", "levels of the glass in the DFT code, once with HSE06 and twice with dielectric-dependent PBE0, 6 runs (118 atoms): 166 to 237 s each on 16 vCPUs (AMD EPYC).", "melt and quench of the insulator on the channel with PET-MAD, 10 runs (301 atoms): 1,020 to 1,540 s each on 16 vCPUs (AMD EPYC, Intel Xeon).", "r²SCAN relaxation of the stack in the DFT code, 10 runs (391 atoms): 407 to 665 s each on 16 vCPUs (AMD EPYC)."]}